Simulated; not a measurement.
{"subject": "Segregation of Mo in place of Ir to the Σ3 (112)[1-10] symmetric tilt boundary of IrAl (CsCl type)", "series": ["Guests in place of Ir at the Σ3 (112)[1-10] symmetric tilt boundary of IrAl (CsCl type), in which the guest changes", "Mo in place of Ir at the grain boundaries of IrAl (CsCl type), in which the boundary changes"], "method": "Plane-wave PAW r²SCAN, at a cutoff of 570 eV, with no spin–orbit coupling, zero-point energy or entropy. The periodic cell has 160 sites and one guest for every 0.88 nm² of the boundary, 9.9 Å from its images. Its size is fixed, and its second boundary, whose atoms are held, is 12.4 Å away. The learned potential PET-MAD proposed forms at the boundary from 30 starts. r²SCAN relaxed 3 of those forms, mostly the likeliest to be lowest. The perfect crystal, in a cell of 128 sites, was searched likewise. Throughout, the perfect crystal included, the guest replaces one Ir atom. It may prefer another sort of site, which isn't compared here. A guest beside a vacancy wasn't tried, and a large one may lie lower there. Relaxations ran to 0.015 eV/Å, looser than the program's default, on 4 k-points with a Gaussian smearing of 0.25 eV. Each energy is a single point on 27 k-points, at a smearing of 0.15 eV, with a search for lower electronic states, extrapolated to no smearing. In those the program solves a few k-points and interpolates to the rest, which isn't its default, and the search's trials take a coarser mesh. The other cells' meshes are about as dense. The other methods are such single points on r²SCAN's lowest structures, scaled to their own volume of IrAl: PBEsol (330 eV, lengths × 0.9984) and RPBE (330 eV, lengths × 1.0128). Neighbours are an element's atoms up to 1.25 times as far as its nearest. A segregation energy is a form's energy less that of the guest's lowest form in the perfect crystal, so a negative one means that the boundary binds it. The perfect crystal's lowest form was also relaxed in r²SCAN in a cell of 432 sites. That changes its lowest energy by -0.12 eV in r²SCAN, and the segregation energies count from there. PBEsol and RPBE take r²SCAN's change. Whether the guest would dissolve or precipitate isn't tested.", "known_errors": "In our tests on 6 cases in conducting compounds, twice the area moved the lowest segregation energy by 0.03 eV on average (3% of the mean size, and at most 0.05 eV), and the change in the work of separation by 0.02 eV on average (2% of the mean size, and at most 0.03 eV). Harder searches on other potentials found a form over 0.05 eV lower, in the bulk or at the boundary, in 1 of 20 random cases, and on the faces in 1 of 20. The wider cells were of NiAl, RuAl and TiN, the searches were in those, ZrN and TaN, and neither had a silicide or an antisite. Perfect IrAl is barely stable against vacancies, and in r²SCAN slightly unstable. ", "lab_check": "Too few measurements could be compared to pass or fail our segregation energies in conducting compounds. Against the only one, a loosely measured free energy in NiAl, r²SCAN bound the guest too strongly, by 438% of the measured size.", "clean_boundary": {"method": "r²SCAN", "crystal": "CsCl type", "sigma": 3, "disorientation_deg": 60.0, "energy_J_m2": 0.603, "excess_volume_A": 0.17, "work_of_separation_J_m2": 4.16, "roomiest_hole_radius_A": 1.9, "roomiest_hole_radius_in_the_bulk_A": 1.67, "repeat_in_coincidence_cells": 1, "found_by": "A search of 1,282 trials on interatomic potentials, ranked by the learned PET-MAD, varied the grains' slide, the boundary's number of atoms and its repeat, at the crystal's composition. r²SCAN relaxed the lowest candidates, and this is the lowest of those that ended soundly, or the simplest that ties with it."}, "in_the_perfect_crystal": [{"form": "in place of Ir", "r²SCAN": {"site_without_the_guest": {"neighbours": "8 Al at a mean 2.59 Å and 6 Ir at a mean 2.99 Å", "Voronoi_volume_A3": 13.4}, "guest_to_neighbours_A": {"Al": [2.56, 2.56, 2.56, 2.56, 2.56, 2.56, 2.56, 2.56], "Ir": [3.04, 3.04, 3.04, 3.05, 3.05, 3.05]}, "guest_Voronoi_volume_A3": 13.2, "largest_move_of_the_host_A": 0.05, "guest_Bader_charge_e": -1.85, "guest_Hirshfeld_moment_muB": 0.0}, "PBEsol": {"guest_Hirshfeld_moment_muB": 0.0}, "RPBE": {"guest_Hirshfeld_moment_muB": 0.0}}], "at_the_boundary": [{"form": "in place of Ir, on the plane (the roomiest site)", "such_places_per_nm2": 4.56, "r²SCAN": {"site_without_the_guest": {"neighbours": "8 Al at a mean 2.63 Å and 6 Ir at a mean 3.05 Å", "Voronoi_volume_A3": 14.2}, "guest_to_neighbours_A": {"Al": [2.56, 2.61, 2.63, 2.63, 2.67, 2.67, 2.67, 2.67], "Ir": [3.0, 3.0, 3.0, 3.01, 3.13, 3.13]}, "guest_Voronoi_volume_A3": 14.2, "largest_move_of_the_host_A": 0.07, "guest_Bader_charge_e": -1.8, "guest_Hirshfeld_moment_muB": 0.0, "segregation_energy_eV": 0.15}, "PBEsol": {"guest_Hirshfeld_moment_muB": 0.0}, "RPBE": {"guest_Hirshfeld_moment_muB": 0.0}}, {"form": "in place of Ir, 2.5 Å from the plane (the tightest site)", "such_places_per_nm2": 9.11, "r²SCAN": {"site_without_the_guest": {"neighbours": "8 Al at a mean 2.60 Å and 6 Ir at a mean 3.00 Å", "Voronoi_volume_A3": 13.5}, "guest_to_neighbours_A": {"Al": [2.56, 2.56, 2.57, 2.58, 2.58, 2.58, 2.58, 2.6], "Ir": [3.02, 3.03, 3.06, 3.07, 3.07, 3.13]}, "guest_Voronoi_volume_A3": 13.4, "largest_move_of_the_host_A": 0.08, "guest_Bader_charge_e": -1.72, "guest_Hirshfeld_moment_muB": 0.0, "segregation_energy_eV": 0.41}}, {"form": "in place of Ir, 1.4 Å from the plane", "such_places_per_nm2": 9.11, "r²SCAN": {"site_without_the_guest": {"neighbours": "7 Al at a mean 2.59 Å and 6 Ir at a mean 2.95 Å", "Voronoi_volume_A3": 13.9}, "guest_to_neighbours_A": {"Al": [2.58, 2.59, 2.59, 2.61, 2.61, 2.63, 2.63], "Ir": [2.64, 3.03, 3.03, 3.09, 3.1, 3.1]}, "guest_Voronoi_volume_A3": 14.1, "largest_move_of_the_host_A": 0.08, "guest_Bader_charge_e": -1.31, "guest_Hirshfeld_moment_muB": 0.0, "segregation_energy_eV": 0.5}}], "lowest_form": {"segregation_energy_eV": {"r²SCAN": 0.15, "PBEsol": 0.13, "RPBE": 0.14}, "agreement": "The methods agree on the sign. In r²SCAN, PBEsol and RPBE the guest prefers the bulk. They span 0.02 eV, or 13% of the largest."}, "cohesion": {"method": "The cell is parted at a cut whose work is within 3% of the least that was found for the clean boundary, by 13 Å of vacuum, with a dipole correction, and relaxed. The change in the work of separation is the guest's energy on the faces less that in its lowest form at the boundary (Rice and Wang's measure), so a positive one strengthens it and a negative one embrittles it. This is ideal brittle parting, with no plasticity, and it matters only as far as the guest gathers there. r²SCAN relaxed 3 of the potential's forms on the faces.", "lab_check": "Too few measurements could be compared to pass or fail our changes to cohesion in conducting compounds. r²SCAN had the right sign for 0 of 2 guests that mechanical tests find to strengthen NiAl's boundaries, or for 2 of 2 with the guest left where the cut finds it. No other compound was checked.", "with_the_guest_in_its_lowest_form_on_or_just_under_either_face": {"form": "in place of Ir, 0.9 Å beneath the outermost plane of a face that ends in Al and Ir, though open to the vacuum", "r²SCAN": {"site_without_the_guest": {"neighbours": "7 Al at a mean 2.59 Å and 5 Ir at a mean 2.98 Å", "Voronoi_volume_A3": 15.8}, "guest_to_neighbours_A": {"Al": [2.64, 2.71, 2.75, 2.75, 2.75, 2.75, 2.76], "Ir": [2.69, 2.7, 3.12, 3.13, 3.15]}, "largest_move_of_the_host_A": 0.23, "guest_Bader_charge_e": -0.1, "guest_Hirshfeld_moment_muB": 1.55, "change_in_work_function_eV": 0.05, "segregation_energy_eV": 0.79}, "PBEsol": {"guest_Hirshfeld_moment_muB": 0.0}, "RPBE": {"guest_Hirshfeld_moment_muB": 0.92}, "change_in_work_of_separation_eV_per_guest": {"r²SCAN": 0.64, "PBEsol": 0.74, "RPBE": 0.74}, "at_this_coverage": {"r²SCAN": {"J_m2": 0.12, "percent_of_the_clean_work": 2.8}}, "agreement": "The methods agree on the sign. In r²SCAN, PBEsol and RPBE it raises the work of separation of the boundary. They span 0.10 eV, or 14% of the largest."}, "with_the_guest_left_where_that_cut_finds_it": {"form": "1.0 Å beyond the outermost plane of a face that ends in Al and Ir, with one Ir site left empty on the other face", "r²SCAN": {"site_without_the_guest": {"neighbours": "5 Al at a mean 2.51 Å and 3 Ir at a mean 2.92 Å"}, "guest_to_neighbours_A": {"Al": [2.5, 2.76, 2.76], "Ir": [2.57, 2.57, 2.92]}, "largest_move_of_the_host_A": 0.4, "guest_Bader_charge_e": 0.3, "guest_Hirshfeld_moment_muB": 1.74, "change_in_work_function_eV": -0.28, "segregation_energy_eV": 1.0}, "PBEsol": {"guest_Hirshfeld_moment_muB": 1.16}, "RPBE": {"guest_Hirshfeld_moment_muB": 1.49}, "change_in_work_of_separation_eV_per_guest": {"r²SCAN": 0.85, "PBEsol": 1.13, "RPBE": 1.06}, "at_this_coverage": {"r²SCAN": {"J_m2": 0.16, "percent_of_the_clean_work": 3.7}}, "agreement": "The methods agree on the sign. In r²SCAN, PBEsol and RPBE it raises the work of this parting, which isn't the easiest. They span 0.28 eV, or 25% of the largest."}}, "structure": {"about": "The lowest form at the boundary, relaxed in r²SCAN, in Å, from the guest outwards. The boundary is normal to z.", "cell": [[8.467, 5.185, 0.0], [-8.467, 5.185, 0.0], [0.0, 0.0, 24.784]], "atoms": "Mo 0.00 0.00 0.00; Al 0.00 -2.56 0.00; Al 0.00 2.61 0.00; Al 0.00 -0.75 -2.52; Al 0.00 -0.75 2.52; Al -2.12 0.95 -1.31; Al -2.12 0.95 1.31; Al 2.12 0.95 -1.31; Al 2.12 0.95 1.32; Ir -2.11 -1.63 -1.39; Ir -2.10 -1.63 1.39; Ir 2.11 -1.63 -1.39; Ir 2.11 -1.63 1.39; Ir 0.00 1.85 -2.53; Ir 0.00 1.85 2.53; Ir 0.00 -3.37 -2.55; Ir 0.00 -3.37 2.55; Ir 4.29 0.06 0.00; Ir -4.30 0.06 0.00; Ir -2.12 0.11 -3.79; Ir -2.12 0.11 3.79; Ir 2.12 0.11 -3.79; Ir 2.12 0.10 3.79; Ir -2.12 3.57 1.36; Ir -2.12 3.57 -1.36; Ir 2.13 3.57 -1.36; Ir 2.13 3.57 1.36; Al -4.20 -2.52 0.00; Al 4.20 -2.52 0.00; Al -4.22 -0.76 -2.49; Al -4.22 -0.76 2.49; Al 4.23 -0.76 -2.49; Al 4.23 -0.76 2.49; Al -2.12 -2.49 -3.74; Al -2.12 -2.49 3.75; Al 2.13 -2.49 -3.74; Al 2.13 -2.49 3.75; Al 0.00 0.98 -4.96; Al 0.00 0.98 4.96; Al -2.11 2.70 -3.74; Al -2.11 2.70 3.74; Al 2.11 2.70 -3.74; Al 2.11 2.70 3.74; Al 0.00 4.43 -2.49; Al 0.00 4.43 2.50; Ir -0.01 -5.13 0.00; Ir -4.21 1.82 -2.52; Ir -4.21 1.82 2.52; Ir 0.00 -1.62 -4.98; Ir 0.00 -1.62 4.99; Ir 4.22 1.82 -2.52; Ir 4.22 1.82 2.52; Ir 0.00 3.57 -4.99; Ir 0.00 3.57 4.99; Al 0.00 -4.21 -4.97; Al 0.00 -4.21 4.97; Al -6.35 0.96 1.34; Al -6.35 0.96 -1.34; Al 6.35 0.96 -1.34; Al 6.36 0.96 1.34; Al -2.11 -0.75 -6.20; Al -2.11 -0.75 6.20; Al 2.12 -0.75 -6.20; Al 2.12 -0.75 6.20; Al -4.23 0.98 -4.96; Al -4.23 0.98 4.96; Al 4.23 0.98 -4.96; Al 4.24 0.98 4.96; Ir -4.23 -1.62 -4.98; Ir -4.23 -1.62 4.98; Ir 4.24 -1.62 -4.98; Ir 4.24 -1.62 4.98; Ir -2.11 1.84 -6.20; Ir -2.11 1.84 6.20; Ir 2.12 1.84 -6.20; Ir 2.12 1.84 6.20; Ir -2.12 -3.34 -6.20; Ir -2.11 -3.34 6.20; Ir 2.12 -3.34 -6.20; Ir 2.12 -3.34 6.20; Ir -6.34 0.10 -3.78; Ir -6.34 0.10 3.79; Ir 6.35 0.11 -3.78; Ir 6.35 0.10 3.79; Ir 0.00 0.12 -7.42; Ir 0.00 0.12 7.42; Al 0.00 -2.47 -7.43; Al 0.00 -2.48 7.43; Al 0.00 2.71 -7.43; Al 0.00 2.71 7.43; Ir -4.23 0.12 -7.42; Ir -4.23 0.12 7.42; Ir 4.24 0.12 -7.42; Ir 4.24 0.12 7.42; Al -4.23 -2.48 -7.42; Al -4.23 -2.48 7.43; Al 4.24 -2.48 -7.42; Al 4.24 -2.48 7.43; Al -6.35 -0.75 -6.20; Al -6.35 -0.75 6.20; Al 6.35 -0.75 -6.20; Al 6.35 -0.75 6.20; Al -2.11 0.99 -8.65; Al -2.11 0.99 8.65; Al 2.12 0.99 -8.65; Al 2.12 0.99 8.65; Ir 0.00 -5.06 -7.42; Ir 0.00 -5.06 7.42; Ir -2.11 -1.60 -8.62; Ir -2.11 -1.60 8.62; Ir 2.12 -1.60 -8.62; Ir 2.12 -1.60 8.62; Ir -2.11 3.58 -8.62; Ir -2.11 3.58 8.62; Ir 2.12 3.58 -8.62; Ir 2.12 3.58 8.62; Al 0.00 -0.74 -9.90; Al 0.00 -0.74 9.90; Ir 0.00 1.86 -9.87; Ir 0.00 1.86 9.87; Ir 0.00 -3.32 -9.87; Ir 0.00 -3.32 9.87; Al -6.35 0.99 -8.65; Al -6.35 0.99 8.65; Al 6.35 0.99 -8.65; Al 6.35 0.99 8.65; Al -4.23 -0.74 -9.90; Al -4.23 -0.74 9.90; Al 4.24 -0.74 -9.90; Al 4.24 -0.74 9.90; Al 0.00 4.45 -9.90; Al 0.00 4.45 9.90; Ir -4.23 1.86 -9.87; Ir -4.23 1.86 9.87; Ir 4.24 1.86 -9.87; Ir 4.24 1.86 9.87; Ir -2.11 0.14 -11.02; Ir 2.12 0.14 -11.02; Ir -2.11 0.14 11.03; Ir 2.12 0.14 11.03; Al -2.11 -2.44 -11.06; Al -2.11 -2.44 11.06; Al 2.12 -2.44 -11.06; Al 2.12 -2.44 11.06; Al -2.11 2.75 -11.06; Al -2.11 2.75 11.06; Al 2.12 2.75 -11.06; Al 2.12 2.75 11.06; Al 0.00 1.03 -12.39; Ir 0.00 -1.56 -12.39; Ir -6.35 0.14 -11.02; Ir -6.35 0.14 11.03; Ir 6.35 0.14 -11.02; Ir 6.35 0.14 11.03; Ir 0.00 3.62 -12.39; Al 0.00 -4.15 -12.39; Al -4.23 1.03 -12.39; Al 4.24 1.03 -12.39; Ir -4.23 -1.56 -12.39; Ir 4.24 -1.56 -12.39"}, "run_times": ["relaxations with the learned potential PET-MAD, which propose the guest's sites, 3 runs (128 to 160 atoms): 59 to 126 s each on 16 vCPUs (AMD EPYC, Intel Xeon).", "r²SCAN relaxation, 8 runs (128 to 160 atoms): 85 to 472 s each on 8 vCPUs (AMD EPYC, Intel Xeon).", "r²SCAN single point, with a search for lower electronic states, in the DFT code (128 atoms): 34 s on one H200.", "r²SCAN single point, with a search for lower electronic states, in the DFT code, 5 runs (128 to 160 atoms): 295 to 1,268 s each on 16 vCPUs (AMD EPYC, AMD EPYC 9755).", "PBEsol stresses of the perfect crystal, for its lattice, in the DFT code (2 atoms): 8 s on 16 vCPUs (AMD EPYC).", "PBEsol single point, with a search for lower electronic states, in the DFT code, 2 runs (128 to 160 atoms): 74 to 500 s each on 16 vCPUs (Intel Xeon).", "PBEsol single point, with a search for lower electronic states, in the DFT code, 3 runs (128 to 160 atoms): 16 to 24 s each on one H200.", "RPBE stresses of the perfect crystal, for its lattice, in the DFT code (2 atoms): 8 s on 16 vCPUs (AMD EPYC).", "RPBE single point, with a search for lower electronic states, in the DFT code, 2 runs (128 to 160 atoms): 136 to 340 s each on 16 vCPUs (AMD EPYC).", "RPBE single point, with a search for lower electronic states, in the DFT code, 3 runs (128 to 160 atoms): 19 to 29 s each on one H200.", "r²SCAN single point, with a search for lower electronic states, in the DFT code, 9 runs (128 to 432 atoms): 40 to 110 s each on one H100.", "r²SCAN relaxation (160 atoms): 16 s on one H200.", "r²SCAN relaxation, 4 runs (160 atoms): 278 to 549 s each on 16 vCPUs (AMD EPYC, Intel Xeon).", "r²SCAN single point, with a search for lower electronic states, in the DFT code, in which at least one calculation stopped for want of memory, 2 runs (160 atoms): 1,500 to 1,895 s each on 16 vCPUs (AMD EPYC).", "r²SCAN relaxation, 3 runs (160 to 432 atoms): 25 to 45 s each on one H100.", "PBEsol single point, with a search for lower electronic states, in the DFT code, 2 runs (160 atoms): 24 to 30 s each on one H100.", "RPBE single point, with a search for lower electronic states, in the DFT code, 2 runs (160 atoms): 25 to 41 s each on one H100."]}